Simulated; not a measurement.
{"formula": "KGdHgTe3", "space_group": "Cmcm", "property": "effective masses", "method": {"name": "r²SCAN+rVV10 without spin–orbit coupling or phonons, as the bare bands' conductivity masses, averaged over each edge's carriers at 300 K", "program": "The DFT code and BoltzTraP2 26.3.1", "known_error": "We have no test on magnets, whose masses depend strongly on the functional."}, "notes": ["A carrier's mass is the harmonic mean over directions.", "The distance to the next band is the least at one k-point, among the states within 0.1 eV of the edge.", "Spin–orbit coupling on its heavy atoms can change the masses markedly.", "The moments are held in their order, which a real crystal may have lost at 300 K. Another order, even of nearly the same energy, can halve or double a heavy mass.", "The remaining notes are on the crystal's structure and ground state.", "The gap in r²SCAN+rVV10 is typically 20 to 30% too narrow, by our tests.", "With spin–orbit coupling a gap in r²SCAN+rVV10 is usually too narrow, so it needn't be nearer the real one than the gap without.", "r²SCAN+rVV10 can choose the wrong magnetic order, or give one to a crystal that really has none."], "caution": "The crystal's structure or ground state is in some doubt; see the notes after the results.", "values": {"electron_mass_mₑ": 0.29, "electron_masses_by_direction_mₑ": {"along a": 0.19, "along c": 0.36, "along b": 0.43}, "electron_density_of_states_mass_mₑ": 0.28, "effective_density_of_conduction_states_at_300_K_per_cm3": 3.7e+18, "distance_to_the_next_conduction_band_of_its_spin_eV": 0.3, "hole_mass_mₑ": 0.48, "hole_masses_by_direction_mₑ": {"along a": 0.2, "along c": 1.4, "along b": 1.8}, "hole_density_of_states_mass_mₑ": 0.73, "effective_density_of_valence_states_at_300_K_per_cm3": 1.6e+19, "distance_to_the_next_valence_band_of_its_spin_eV": 0.1}, "structure": {"cell": {"a": 4.465, "b": 15.477, "c": 11.737}, "sites": [["K", "4c", 0, 0.2425, 0.25], ["Gd", "4a", 0, 0, 0], ["Hg", "4c", 0, 0.5392, 0.25], ["Te", "4c", 0, 0.9214, 0.25], ["Te", "8f", 0, 0.3635, 0.55]], "relaxed_in": "r²SCAN+rVV10", "starting_structure": "a calculated one from the Open Quantum Materials Database"}, "ground_state": {"method": "r²SCAN+rVV10", "program": "dft", "energy_above_hull_meV_per_atom": 10, "magnetic_order": "antiferromagnetic"}, "notes_on_the_results": {"notes": ["The magnetic cell is twice as large as the crystal's primitive cell. That folds the bands, so the next band can be the same one, brought from another wavevector.", "The remaining notes are on the crystal's structure and ground state.", "The ground state's band edges weren't searched for again with spin–orbit coupling, so its gap with that may be too wide."]}, "run_times": {"this_property": ["r²SCAN+rVV10 single point with band energies, 6 runs (24 atoms, 72 k-points, spin-polarised): from 93 s (bands at 26 k-points) to 7.7 min (bands at 320 k-points) on 16 vCPUs (Intel Xeon), summing to 31 min.", "BoltzTraP2, band interpolation and Boltzmann transport (24 atoms, 36 bands, 665 irreducible k-points): 41 s on 4 vCPUs (AMD EPYC).", "Together these used 8.4 vCPU-hours."]}}